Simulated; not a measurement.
{"formula": "CrSO4", "space_group": "Cmcm", "property": "effective masses", "method": {"name": "r²SCAN+U without spin–orbit coupling or phonons, as the bare bands' conductivity masses, averaged over each edge's carriers at 300 K", "program": "The DFT code and BoltzTraP2 26.3.1"}, "notes": ["A carrier's mass is the harmonic mean over directions.", "The distance to the next band is the least at one k-point, among the states within 0.1 eV of the edge.", "The moments are held in their order, which a real crystal may have lost at 300 K. Another order, even of nearly the same energy, can halve or double a heavy mass.", "Values are capped at 50 mₑ. A heavier mass is only rough, and the interpolation's noise can make it far too light.", "These masses can depend strongly on the U, and with the same U two codes differed by a quarter in one of our tests. Real carriers in such a crystal may hop as small polarons, which are left out.", "The remaining notes are on the crystal's structure and ground state.", "In our tests on oxides, the gap in r²SCAN with a U missed measured ones by 0.5 eV on average, and was about as often too wide as too narrow.", "r²SCAN+U can choose the wrong magnetic order, or give one to a crystal that really has none."], "caution": "Some of these results are doubtful; see the notes after them.", "structure": {"cell": {"a": 5.327, "b": 7.965, "c": 6.819}, "sites": [["Cr", "4a", 0, 0, 0], ["S", "4c", 0, 0.3466, 0.25], ["O", "8f", 0, 0.2446, 0.0705], ["O", "8g", 0.2279, 0.4549, 0.25]], "relaxed_in": "r²SCAN+U (U = 1 eV on Cr)", "starting_structure": "a calculated one from the Open Quantum Materials Database"}, "values": {"electron_mass_mₑ": 1.2, "electron_masses_by_direction_mₑ": {"along a": 1.1, "along b": 1.3, "along c": 1.4}, "electron_density_of_states_mass_mₑ": 1.2, "effective_density_of_conduction_states_at_300_K_per_cm3": 3.4e+19, "distance_to_the_next_conduction_band_of_its_spin_eV": 0.72, "hole_mass_mₑ": 3.7, "hole_masses_by_direction_mₑ": {"along a": 1.3, "along c": 28, "along b": "over 50"}, "hole_density_of_states_mass_mₑ": 8.8, "effective_density_of_valence_states_at_300_K_per_cm3": 6.6e+20, "distance_to_the_next_valence_band_of_its_spin_eV": 0.0}, "ground_state": {"method": "r²SCAN+U", "program": "dft", "energy_above_hull_meV_per_atom": 150, "magnetic_order": "antiferromagnetic"}, "notes_on_the_results": {"notes": ["Holes: 1.32 mₑ along a, 27.6 along c and 80 along b, with a harmonic mean of 3.73. Their density-of-states mass, with all bands and valleys, is 8.84 mₑ. At the edge's own wavevector, the next band of its spin lies 0.02 eV lower. Among the states within 0.1 eV of the edge, that vertical distance falls to zero.", "The gap of these bands, 1.13 eV, is well under HSE06's, 2.93, but HSE06 can overstate the gaps of such compounds, so either may be the nearer.", "The magnetic cell is twice as large as the crystal's primitive cell. That folds the bands, so the next band can be the same one, brought from another wavevector.", "The remaining notes are on the crystal's structure and ground state.", "Another structure of this formula, one from the Materials Project in space group Pnma, lies 18 meV per atom below the crystal.", "In rougher runs, whose k-points may differ, another magnetic order lies only 0.2 meV per Cr above the one that is given, and has a gap in r²SCAN+U that is about 0.5 eV wider."], "on_the_method": {"known_error": "We have no test on magnets or on bands as narrow as its holes', whose masses depend strongly on the functional and the U, and whose real carriers often hop as small polarons."}}, "run_times": {"this_property": ["r²SCAN+U single point with band energies, 5 runs (24 atoms, 144 k-points, spin-polarised): from 18 s (bands at 45 k-points) to 58 s (bands at 320 k-points) on 16 vCPUs (AMD EPYC), summing to 3.1 min.", "BoltzTraP2, band interpolation and Boltzmann transport (24 atoms, 8 bands, 409 irreducible k-points): 6 s on 4 vCPUs (AMD EPYC).", "Together these used 50 vCPU-minutes."]}}